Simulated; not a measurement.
{"formula": "MgZr3Tc2", "space_group": "P4/mmm", "property": "relaxed structure and formation energy", "method": {"name": "r²SCAN", "program": "dft", "known_error": "On alloys and other crystals with few anions or none in our tests, it missed measured formation enthalpies by 0.05 eV per atom and volumes by 1.5% on average. Its competing phases and elements may have used any of our builds. Put on one zero, their energies agreed within 0.13 meV per atom in nine of ten, but about one magnetic run in fifty ended in another state."}, "notes": ["A learned potential took the relaxation's first steps, and DFT finished it. No distortion of lower symmetry was looked for, except any that an order of spins or orbitals brings, so the crystal may be unstable against one.", "The hull is built from a list of measured and predicted phases of these elements, in the same method. Most of those were relaxed by a learned potential and then loosely by DFT, which in a few left the potential's cell as it was.", "In our tests the cohesive energies of 22 transition metals missed by 0.4 eV per atom on average, and a compound carries its elements' errors in proportion.", "The density takes Tc's mass number as 98.", "The states at the Fermi level are averaged over about 0.1 eV.", "A label such as Zr1 counts that element's sites, in the structure's order.", "The formation energy is relative to hcp Mg, ω-Zr (lower in r²SCAN than its usual form) and hcp Tc.", "Our list of phases has no other structure of this formula, so none was compared.", "Technetium has no stable isotope, so this crystal is radioactive."], "structure": {"cell": {"a": 3.327, "c": 10.561}, "sites": [["Mg", "1a", 0, 0, 0], ["Zr", "1d", 0.5, 0.5, 0.5], ["Zr", "2h", 0.5, 0.5, 0.2003], ["Tc", "2g", 0, 0, 0.3392]], "relaxed_in": "r²SCAN", "before_relaxation": {"source": "a calculated one from the Alexandria database", "space_group": "P4/mmm", "cell": {"a": 3.338, "c": 10.534}, "sites": [["Mg", "1a", 0, 0, 0], ["Zr", "1d", 0.5, 0.5, 0.5], ["Zr", "2h", 0.5, 0.5, 0.1972], ["Tc", "2g", 0, 0, 0.3383]]}}, "values": {"formation_energy_eV_per_atom": -0.297, "energy_above_hull_meV_per_atom": 0, "cohesive_energy_eV_per_atom": 5.51, "band_gap_eV": 0.0, "states_at_fermi_level_per_eV_per_atom": 0.64, "unenhanced_sommerfeld_coefficient_mJ_per_K2_per_mol_of_atoms": 1.5, "density_g_per_cm3": 7.02, "volume_Å3_per_atom": 19.48, "magnetic_order": "none", "dimensions_of_bonding": 3, "is_polar": false, "nearest_neighbours_Å": {"Zr–Tc": 2.77, "Mg–Zr": 3.16}, "neighbours": {"Mg": "8 Zr at 3.16 Å and 4 Mg at 3.33 Å", "Zr1": "8 Tc at 2.90 Å and 6 Zr (2 at 3.17 and 4 at 3.33 Å)", "Zr2": "4 Tc at 2.77 Å, 4 Mg at 3.16 Å and 5 Zr (1 at 3.17 and 4 at 3.33 Å)", "Tc": "8 Zr (4 at 2.77 and 4 at 2.90 Å)"}, "shortest_distances_of_other_pairs_Å": {"Tc–Tc": 3.33, "Mg–Tc": 3.58}, "lowest_mixture_of_other_formulas": [{"formula": "MgZr6Tc5", "space_group": "Immm", "share_of_atoms": 0.5, "formation_energy_eV_per_atom": -0.352, "structure_is_from": "Alexandria"}, {"formula": "Zr2Tc", "space_group": "Cmcm", "share_of_atoms": 0.375, "formation_energy_eV_per_atom": -0.308, "structure_is_from": "OQMD"}, {"formula": "Mg", "share_of_atoms": 0.125}], "energy_above_that_mixture_meV_per_atom": -6}, "notes_on_the_results": {"notes": ["The relaxed crystal is itself among the listed phases, one from Alexandria.", "No lower state came from starting with parallel or opposed spins."]}, "run_times": {"relaxation_and_ground_state": ["The learned potential PET-MAD, first guess at the structure, which DFT may not use (6 atoms): 9 s on 4 vCPUs (AMD EPYC).", "r²SCAN single point, 11 runs: from 5 s (6 atoms, 100 k-points, spin-polarised) to 42 s (12 atoms, 144 k-points, spin-polarised, light settings) on 4 vCPUs, summing to 3.1 min.", "r²SCAN relaxation (6 atoms, 324 k-points, 5 steps): 8 s on 4 vCPUs (Intel Xeon 6975P-C).", "r²SCAN single point with band energies (6 atoms, 392 k-points, bands at 196 k-points): 21 s on 4 vCPUs (Intel Xeon Platinum 8259CL).", "Together these used 15 vCPU-minutes."]}}